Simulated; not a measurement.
{"formula": "Li8Mn2Pd2O11", "space_group": "P1", "property": "relaxed structure and formation energy", "method": {"name": "r²SCAN+U (U = 1.7 eV on Mn)", "program": "dft", "known_error": "On oxides and halides with a U in our tests, it missed measured formation enthalpies by 0.03 eV per atom and volumes by 1% on average. Its competing phases and elements may have used any of our builds. Put on one zero, their energies agreed within 0.13 meV per atom in nine of ten, but about one magnetic run in fifty ended in another state."}, "notes": ["A learned potential took the relaxation's first steps, and DFT finished it. No distortion of lower symmetry was looked for, except any that an order of spins or orbitals brings, so the crystal may be unstable against one.", "The hull is built from a list of measured and predicted phases of these elements, in the same method. Most of those were relaxed by a learned potential and then loosely by DFT, which in a few left the potential's cell as it was.", "The energies of the metals with a U, and of O₂, F₂ and Cl₂, each have a shift that is fitted to measured formation enthalpies.", "A label such as Li1 counts that element's sites, in the structure's order.", "The formation energy is relative to bcc Li, Mn's fitted energy, fcc Pd (ferromagnetic in r²SCAN, unlike the real metal; the moments lower that metal by about 10 meV per Pd atom) and O₂'s fitted energy.", "Our list of phases has no other structure of this formula, so none was compared.", "In our tests on oxides, the gap in r²SCAN with a U missed measured ones by 0.5 eV on average, and was about as often too wide as too narrow.", "r²SCAN+U can choose the wrong magnetic order, or give one to a crystal that really has none."], "caution": "Some of these results are doubtful; see the notes after them.", "values": {"formation_energy_eV_per_atom": -1.816, "energy_above_hull_meV_per_atom": 64, "band_gap_eV": 0.91, "density_g_per_cm3": 4.47, "volume_Å3_per_atom": 8.96, "magnetic_order": "ferromagnetic", "kind_of_order_is_decided_in_this_method": false, "net_moment_μB_per_formula_unit": 6.0, "dimensions_of_bonding": 3, "is_polar": true, "nearest_neighbours_Å": {"Mn–O": 1.84, "Li–O": 1.91, "Pd–O": 2.0}, "neighbours": {"Li1 and Li7": "6 O at 2.02 to 2.23 Å [LiO₆ octahedron, uneven bonds, angles 79 to 96°]", "Li2 and Li4": "6 O at 2.02 to 2.17 Å [LiO₆ octahedron, angles 81 to 98°]", "Li3 and Li8": "5 O at 1.95 to 2.17 Å [LiO₅ square pyramid]", "Li5": "5 O at 1.98 to 2.15 Å [LiO₅ square pyramid]", "Li6": "5 O at 1.91 to 2.11 Å [LiO₅ square pyramid]", "Mn1": "6 O at 1.89 to 1.93 Å [MnO₆ octahedron]", "Mn2": "5 O at 1.84 to 1.96 Å and 2 Pd at 2.78 and 2.86 Å [MnO₅ square pyramid]", "Pd1": "5 O (4 at 2.01 to 2.03 and 1 at 2.37 Å), 8 Li at 2.77 to 2.96 Å and 1 Mn at 2.78 Å [1 more Mn at 2.90 Å]", "Pd2": "6 O (2 at 2.00, 3 at 2.01 and 1 at 2.02 Å) [PdO₆ octahedron, angles 82 to 93°]", "O1, O2, O3, O4, O5, O6, O7, O8, O10 and O11": "1 Mn at 1.86 to 1.96 Å, 4 Li at 1.95 to 2.23 Å and 1 Pd at 2.00 to 2.03 Å", "O9": "1 Mn at 1.84 Å, 4 Li at 1.91 to 2.14 Å and 1 Pd at 2.37 Å"}, "shortest_distances_of_other_pairs_Å": {"Li–Li": 2.67, "Li–Mn": 2.82}, "lowest_mixture_of_other_formulas": [{"formula": "Li2MnO3", "space_group": "C2/m", "share_of_atoms": 0.522, "formation_energy_eV_per_atom": -2.198, "structure_is_from": "the Materials Project"}, {"formula": "Li2PdO3", "space_group": "C2/m", "share_of_atoms": 0.261, "formation_energy_eV_per_atom": -1.517, "structure_is_from": "the Materials Project"}, {"formula": "Li2PdO2", "space_group": "Immm", "share_of_atoms": 0.217, "formation_energy_eV_per_atom": -1.557, "structure_is_from": "the Materials Project"}], "energy_above_that_mixture_meV_per_atom": 64}, "structure": {"cell": {"a": 5.016, "b": 5.025, "c": 8.669, "alpha": 73.3, "beta": 83.72, "gamma": 80.74}, "sites": [["Li", "1a", 0, 0, 0], ["Li", "1a", 0.0043, 0.6663, 0.3467], ["Li", "1a", 0.0472, 0.3061, 0.6789], ["Li", "1a", 0.2575, 0.0739, 0.4259], ["Li", "1a", 0.4722, 0.5111, 0.4887], ["Li", "1a", 0.4962, 0.1219, 0.8588], ["Li", "1a", 0.5047, 0.8279, 0.1761], ["Li", "1a", 0.7704, 0.5928, 0.9361], ["Mn", "1a", 0.2627, 0.4092, 0.0913], ["Mn", "1a", 0.7522, 0.9382, 0.5941], ["Pd", "1a", 0.2858, 0.7308, 0.7551], ["Pd", "1a", 0.7582, 0.2438, 0.2598], ["O", "1a", 0.0968, 0.7071, 0.5647], ["O", "1a", 0.1306, 0.0652, 0.2097], ["O", "1a", 0.1578, 0.371, 0.8945], ["O", "1a", 0.384, 0.7504, 0.9709], ["O", "1a", 0.3848, 0.4501, 0.2853], ["O", "1a", 0.4003, 0.1039, 0.6317], ["O", "1a", 0.6156, 0.2098, 0.0603], ["O", "1a", 0.6431, 0.8771, 0.3982], ["O", "1a", 0.8466, 0.9745, 0.7851], ["O", "1a", 0.8669, 0.2755, 0.4692], ["O", "1a", 0.9117, 0.5958, 0.1367]], "relaxed_in": "r²SCAN+U (U = 1.7 eV on Mn)", "before_relaxation": {"source": "a calculated one from the Open Quantum Materials Database", "space_group": "P1", "cell": {"a": 5.021, "b": 5.027, "c": 8.69, "alpha": 73.47, "beta": 84.04, "gamma": 80.43}, "sites": [["Li", "1a", 0, 0, 0], ["Li", "1a", 0.0089, 0.664, 0.3451], ["Li", "1a", 0.0449, 0.3085, 0.6749], ["Li", "1a", 0.2565, 0.0767, 0.4241], ["Li", "1a", 0.4784, 0.5078, 0.489], ["Li", "1a", 0.4961, 0.1258, 0.8573], ["Li", "1a", 0.5108, 0.8288, 0.1767], ["Li", "1a", 0.7691, 0.5908, 0.935], ["Mn", "1a", 0.2614, 0.4111, 0.0899], ["Mn", "1a", 0.7549, 0.9291, 0.5923], ["Pd", "1a", 0.2793, 0.7366, 0.7546], ["Pd", "1a", 0.7594, 0.2465, 0.2586], ["O", "1a", 0.1051, 0.7046, 0.5604], ["O", "1a", 0.1342, 0.0634, 0.2076], ["O", "1a", 0.1512, 0.3733, 0.8914], ["O", "1a", 0.381, 0.7573, 0.9699], ["O", "1a", 0.383, 0.4538, 0.2848], ["O", "1a", 0.4027, 0.1077, 0.6326], ["O", "1a", 0.6168, 0.2111, 0.0554], ["O", "1a", 0.6426, 0.8758, 0.3955], ["O", "1a", 0.8563, 0.9661, 0.788], ["O", "1a", 0.8701, 0.2862, 0.467], ["O", "1a", 0.9089, 0.603, 0.1354]]}}, "notes_on_the_results": {"notes": ["Through its 5 to 6 O, each Li shares edges with 4 to 8 Li, 1 to 3 Mn and 1 to 3 Pd, and corners with 2 to 7 Li (Li–O–Li 93 to 175°), 0 to 3 Mn and 0 to 3 Pd. Through its 6 O, Mn1 shares edges with 9 Li and 3 Pd, and corners with 6 Li. Through its 5 O, Mn2 shares edges with 6 Li and 2 Pd, and corners with 8 Li and 1 Pd. Through its 5 O, Pd1 shares edges with 6 Li and 2 Mn, and corners with 8 Li and 1 Mn. Through its 6 O, Pd2 shares edges with 9 Li and 3 Mn, and corners with 6 Li.", "The magnetic order is undecided, since the lowest states are too close to rank with confidence.", "The gap depends on the order: in r²SCAN+U and on the same k-points, another state, with opposed spins and no net moment, has a gap that is 0.12 eV wider.", "Occupations of the d shells' natural orbitals, out of 1 for each spin, with U = 1.7 eV on Mn: Mn1, majority 1.00, 0.99 × 2, 0.49 × 2 and minority 0.33, 0.32, 0.13, 0.12 × 2; Mn2, majority 1.00, 0.99 × 2, 0.61, 0.49 and minority 0.32, 0.28, 0.13 × 2, 0.12.", "Whether the band gap is direct is left open, since the calculated cell is nearly 2 copies of a smaller one, whose bands it folds together."]}, "run_times": {"relaxation_and_ground_state": ["The learned potential PET-OMat, first guess at the structure, which DFT may not use (23 atoms): 11 s on 4 vCPUs (AMD EPYC).", "r²SCAN+U single point, 25 runs (spin-polarised): from 15 s (23 atoms, 72 k-points, light settings) to 3.9 min (46 atoms, 128 k-points) on 16 vCPUs, summing to 23 min.", "r²SCAN+U single point (23 atoms, 60 k-points, light settings): 43 s on 4 vCPUs (Intel Xeon).", "r²SCAN+U search for the lowest filling of the orbitals (23 atoms, 18 k-points, spin-polarised, light settings): 46 s on 4 vCPUs (Intel Xeon).", "r²SCAN+U relaxation (23 atoms, 108 k-points, spin-polarised, 13 steps): 3.2 min on 16 vCPUs (Intel Xeon).", "r²SCAN+U single point with band energies, 3 runs (23 atoms, 256 k-points, spin-polarised): from 84 s (bands at 83 k-points) to 2.7 min (bands at 358 k-points) on 16 vCPUs (Intel Xeon), summing to 6.0 min.", "Together these used 8.7 vCPU-hours."]}}